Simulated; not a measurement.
{"formula": "Sc5Zr4Ag", "space_group": "P4/mmm", "property": "Bader charges", "method": {"name": "r²SCAN, with Bader's analysis of the density", "program": "our DFT code", "known_error": "In our tests on over 100 crystals, our DFT code's and VASP's mean charges of an element differed by 0.01 e in the median, and by about 0.3 e at most, in perchlorates, where our DFT code's match a calculation with all the electrons."}, "notes": ["Sites are numbered by element in the order of the structure's list, and are given only where an element's atoms differ by 0.05 e or more.", "A Bader charge is not an oxidation state: in a salt it's usually smaller, and in an alloy it also counts how the atoms share the space.", "Our own script averages the atoms' charges, and gives any maximum of the density on a bond between two like atoms of a non-metal or metalloid to those atoms.", "Electrons between the atoms, as in an electride, count as an atom's unless the density has a maximum there."], "caution": "The crystal's structure or ground state is in some doubt; see the notes after the results.", "values": {"mean_charges_e": {"Sc": 1.11, "Zr": -1.04, "Ag": -1.41}, "charges_of_unlike_sites_e": {"Sc1": 1.04, "Sc2": 1.03, "Sc3": 1.24, "Zr1": -1.07, "Zr2": -1.02}, "mean_basin_volumes_Å3": {"Sc": 14.6, "Zr": 32.4, "Ag": 27.6}}, "structure": {"cell": {"a": 3.226, "c": 22.099}, "sites": [["Sc", "1a", 0, 0, 0], ["Sc", "2g", 0, 0, 0.2066], ["Sc", "2g", 0, 0, 0.4125], ["Zr", "2h", 0.5, 0.5, 0.1036], ["Zr", "2h", 0.5, 0.5, 0.312], ["Ag", "1d", 0.5, 0.5, 0.5]], "relaxed_in": "r²SCAN", "starting_structure": "a calculated one from the Alexandria database"}, "ground_state": {"method": "r²SCAN", "program": "our DFT code", "energy_above_hull_meV_per_atom": 55, "magnetic_order": "ferrimagnetic", "kind_of_order_is_decided_in_this_method": false}, "notes_on_the_results": {"notes": ["The remaining notes are on the crystal's structure and ground state.", "DFT often gives a metal weak moments that the real one lacks, so this one's may not be real."]}, "run_times": {"this_property": ["Our DFT code, r²SCAN single point with Bader charges (10 atoms, 484 k-points, spin-polarised): 39 s on 16 vCPUs (AMD EPYC)."]}}